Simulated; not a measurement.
{"formula": "Li3N", "space_group": "P6/mmm", "property": "the band gap in the modified Becke–Johnson potential, a semilocal stand-in for a hybrid", "method": {"name": "the mBJ potential, starting from the crystal as relaxed in r²SCAN", "program": "VASP 6.6.1", "run_in": "mBJ", "in_general": "Tran and Blaha's potential (2009) is made for gaps. It is self-consistent on the ground state's structure and magnetic order, without spin–orbit coupling. In our tests against measured gaps, it erred by 0.2 eV without bias for 29 common s–p semiconductors, where r²SCAN was 0.55 too low. mBJ averaged 0.7 too low for wide-gap insulators, 0.4 for empty d shells and 1.3 for copper(I). Open d shells can be far off. VASP gives the potential and its levels, and our own scripts find the band edges.", "caveats": ["The authors of mBJ fitted its two parameters to the measured band gaps of 23 solids, and this crystal may have been among them."]}, "values": {"band_gap_in_mBJ_in_eV": 2.36, "excess_of_the_least_direct_gap_over_the_band_gap_in_mBJ_in_eV": 0.17}, "structure": {"cell": {"a": 3.61, "c": 3.856}, "sites": [["Li", "1a", 0, 0, 0], ["Li", "2d", "1/3", "2/3", 0.5], ["N", "1b", 0, 0, 0.5]], "relaxed_in": "r²SCAN", "starting_structure": "a measured one from the Crystallography Open Database"}, "notes_on_the_results": {"notes": ["Band gap in mBJ, by VASP, on the structure that r²SCAN gave: 2.36 eV, indirect, from A to Γ. The least direct gap is 2.53 eV, at Γ.", "The potential's strength c, which follows from the cell's mean of |∇ρ|/ρ, is 1.24. Becke and Johnson's own potential has c = 1.", "Band gap in r²SCAN itself, by our DFT code in the ground state: 1.48 eV, indirect, from A to Γ."]}, "run_times": {"this_calculation": ["VASP, mBJ ground state and band-edge search (4 atoms, 294 k-points): 34 s on 16 vCPUs (AMD EPYC)."]}}